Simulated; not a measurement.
{"formula": "TiNi4Pt", "space_group": "F-43m", "property": "magnetocrystalline anisotropy and orbital moments", "method": {"name": "r²SCAN with spin–orbit coupling, by second variation with a local stand-in for r²SCAN's exchange–correlation kernel in the spins' response", "program": "dft", "known_error": "We haven't tested its orbital moments against measurements."}, "notes": ["Orbital moments are means over a site's atoms, within atomic spheres, in second variation, and positive where parallel to the atom's spin.", "The finest k-mesh has 512 points, with 52 empty bands and a smearing of 0.1 eV."], "caution": "The crystal's structure or ground state is in some doubt; see the notes after the results.", "structure": {"cell": {"a": 6.596}, "sites": [["Ti", "4a", 0, 0, 0], ["Ni", "16e", 0.6245, 0.6245, 0.6245], ["Pt", "4c", 0.25, 0.25, 0.25]], "relaxed_in": "r²SCAN", "starting_structure": "a calculated one from the Alexandria database"}, "values": {"anisotropy_constant_MJ_per_m3": null, "spin_magnetisation_T": 0.2, "orbital_moments_μB": {"spins along a": {"Ti": -0.006, "Ni": 0.014, "Pt": 0.056}}}, "ground_state": {"method": "r²SCAN", "program": "dft", "energy_above_hull_meV_per_atom": 48, "magnetic_order": "ferromagnetic"}, "notes_on_the_results": {"notes": ["Spin–orbit coupling is added to the collinear state by second variation. In r²SCAN the spin moments within atomic spheres are Ti −0.20, Ni 0.37, Pt 0.12 μB.", "The crystal and its order are cubic, so to second order in the coupling no direction is favoured. The fourth-order constant that is left isn't calculated. In a metal it is usually some hundredths of a MJ/m³, but can be much more where an atom has a large orbital moment.", "The remaining notes are on the crystal's structure and ground state.", "DFT often gives a metal weak moments that the real one lacks, so this one's may not be real."]}, "run_times": {"this_property": ["r²SCAN single point with force-theorem magnetic anisotropy (6 atoms, 8×8×8 k-mesh, spin-polarised): 37 s on 4 vCPUs (AMD EPYC)."]}}